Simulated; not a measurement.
{"formula": "Ti3MoIr2", "space_group": "Cmmm", "property": "electric field gradients and quadrupole couplings", "method": {"name": "r²SCAN", "program": "dft", "known_error": "These runs use's own PAW data, which differ from the ground state's."}, "notes": ["The gradients are for atoms at rest. Vzz is the tensor's principal value of largest size. A coupling is the size of eQVzz/h, for the isotope's tabulated quadrupole moment Q (Stone, IAEA, INDC(NDS)-0833, 2021). A site's number counts its element's sites in the structure's order.", "Spin–orbit coupling is left out, which can move the gradients at and beside Ir. In our tests it moved some heavy elements' by next to nothing, and Bi's in Bi₂Se₃ by over half."], "caution": "Some of these results are doubtful; see the notes after them.", "values": {"sites": {"Ti1": {"Vzz_1e21_V_per_m2": -0.75, "asymmetry": 0.89, "isotope": "49Ti", "quadrupole_coupling_size_MHz": 4.5, "highest_NQR_line_MHz": 0.881}, "Ti2": {"Vzz_1e21_V_per_m2": 0.86, "asymmetry": 0.34, "isotope": "49Ti", "quadrupole_coupling_size_MHz": 5.16, "highest_NQR_line_MHz": 1.09}, "Mo": {"Vzz_1e21_V_per_m2": -9.89, "asymmetry": 0.01, "isotope": "95Mo", "quadrupole_coupling_size_MHz": 5.26, "highest_NQR_line_MHz": 1.58}, "Ir": {"Vzz_1e21_V_per_m2": 18.4, "asymmetry": 0.03, "Vzz_axis": "along c", "isotope": "191Ir", "quadrupole_coupling_size_MHz": 362, "highest_NQR_line_MHz": 181}}}, "structure": {"cell": {"a": 4.401, "b": 13.165, "c": 3.099}, "sites": [["Ti", "2a", 0, 0, 0], ["Ti", "4i", 0, 0.3368, 0], ["Mo", "2c", 0.5, 0, 0.5], ["Ir", "4j", 0, 0.1683, 0.5]], "relaxed_in": "r²SCAN", "starting_structure": "a calculated one from the Alexandria database"}, "ground_state": {"method": "r²SCAN", "program": "dft", "energy_above_hull_meV_per_atom": 0, "magnetic_order": "none"}, "notes_on_the_results": {"notes": ["By Löwdin's projections in the DFT code, Ir's d orbitals hold 7.97 electrons, and dxy + dx²−y² − (dxz + dyz)/2 − dz² is +0.03, with z along the axis of Vzz. These counts move charge from anions to cations, so they compare only between sites with like neighbours, and to about 0.03 electron. A positive imbalance makes Vzz more positive, but uneven p orbitals, which aren't counted, often outweigh it.", "The gradient at Ir is less sure than the known error says.", "At Ti1, Ti2 and Mo, a coarser mesh of k-points may change the gradient by up to a quarter, or by 0.04 × 10²¹ V/m² where it is small.", "Where the asymmetry is near 1, Vzz's sign and axis say little."]}, "run_times": {"this_property": ["r²SCAN single point with electric field gradients (6 atoms, 4,500 k-points): 2.6 min on 4 vCPUs (Intel Xeon).", "r²SCAN single point with electric field gradients on a coarser k-mesh as a check (6 atoms, 2,112 k-points): 26 s on 4 vCPUs (Intel Xeon).", "r²SCAN single point (6 atoms, 972 k-points): 19 s on 4 vCPUs (AMD EPYC).", "Together these used 13 vCPU-minutes."]}}